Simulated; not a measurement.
{"fragment": "F", "formula": "F", "covered_by": "O*, 4 in the cell, or 3.9 a nm²", "face": "Ru(0001)", "about": "Part of a network of reactions for the thermal atomic layer deposition of Ru on itself. The slab was cut from the crystal at rev-vdW-DF2's lattice (a = 2.711, c = 4.276 Å), and is 6.4 Å thick, with its lowest 50% of atoms held. In rev-vdW-DF2's tests of this slab with Cl, CO and an adatom, a finer k-mesh than the energies' moved an energy of adsorption by up to 0.01 eV (0.5%), a wider cell (where the site was the same) by 0.01 eV (0.6%), and more held layers by 0.07 eV (3.3%), where the percentages are of those energies' mean size.", "method": "Plane-wave PAW DFT in our DFT code. rev-vdW-DF2 made the structures and vibrations, from starts that learned potentials proposed, and r²SCAN+rVV10, optB88-vdW and RPBE are single points on those structures. optB88-vdW is close kin to rev-vdW-DF2, so their agreement shows little. RPBE has no dispersion, so it binds large fragments too weakly, to the slab and to each other. A star marks what is adsorbed. Energies are electronic, with no zero-point energy unless they say so. PET-MAD ran with D3 dispersion. The slab is Ru64, with its lowest 32 atoms held, in a cell of 1.02 nm² by 22.5 Å, with a dipole correction. Its k-mesh is 2×2 shifted for structures and 3×3 shifted for energies, which are extrapolated from a Gaussian smearing of 0.2 eV. Each energy had a search for lower electronic states. rev-vdW-DF2's also tested for a magnet, and the other methods have spin only where it found one. In a bond or a structure the slab's atoms are marked (s) and the layer's (l), and z is from the slab's highest atom under the layer alone. Atoms count as bonded within 1.22 times the sum of their covalent radii plus 0.1 Å, and hollows of different stacking aren't told apart. Wavenumbers are with the slab held still, so by the reduced mass the stretch of a bond to one of its atoms is too low, by up to about half where that atom is much the lighter. The layer is held still too, so the stretch of a heavy atom's bond to one of its light atoms can be several times too low. The layer's copies are spectators, and whatever the equation names is added to them. Every structure has that same count, which stay whole on the slab but are arranged anew, and its energy is taken against the layer alone, as its own search arranged it, which needn't be the lowest way. What is added can squeeze the spectators into the rest of a small cell, which can cost more than on a wide face at this coverage. Only a metal atom that is added, bare or in a complex, may bond to spectators, and not if one of its ligands is their like. Any other bond to one counts as another species, and so as another step. Whether such a layer would form, or last at a process's temperature, isn't tested here.", "the_layer_alone_in_rev-vdW-DF2": {"copies_by_their_bonds": {"O to 3 Ru": 4}}, "known_errors": ["Against 9 binding energies of H, O and small molecules on Ru, Rh and Ir, derived from measurements, the mean absolute error was 0.33 eV (29% of the mean size) in rev-vdW-DF2, 0.49 (43%) in r²SCAN+rVV10, 0.33 (29%) in optB88-vdW and 0.29 (25%) in RPBE. In rev-vdW-DF2, all of them were too strong. RPBE's error is mostly that of NH₃ and two alkanes, which it binds too weakly or not at all. In rev-vdW-DF2, 7 differences between them of over 0.2 eV (0.61 on average) were 25% off, and 100% had the right sign. So rev-vdW-DF2 missed our pass mark (0.2 eV and 25%, with differences under 50% off and 85% right in sign). Trends between faces are barely tested. No measured case had a halogen, a precursor or a large ligand, or was on Mo or a compound.", "That check is of clean faces. Among spectators only two values were checked, water's binding among O on Ru and CO's barrier to burning among O on Rh (with 0.44 of a layer, against the measured 0.5), and the mean absolute error was 0.18 eV (20% of the mean size) in rev-vdW-DF2, 0.33 (37%) in r²SCAN+rVV10, 0.18 (21%) in optB88-vdW and 0.27 (30%) in RPBE. These are too few for a pass.", "A lower arrangement may exist. A fragment that is no step's reactant has seldom had such a start.", "Of 161 random states and tops on covered faces, a search twice as long from another seed found one lower by over 0.1 eV for 29 (18%), by 1.12 eV at most, and only a higher one for 25. It found one for 1 of the 2 that had none.", "In 14 random cases with no spin in the narrower cells, VASP's r²SCAN+rVV10 gave the saddles' heights over their two ends within 0.008 eV of this program's on average (1.0% of their mean size), and 0.04 eV at worst."], "search": "The learned potential PET-MAD relaxed 72 starts, and then 32 changes to the lowest. Another learned potential relaxed the lowest again. DFT relaxed 5 of the proposed structures.", "reaction": "F(g) → F*", "its_energy_eV": {"covered": {"rev-vdW-DF2": -4.21, "r²SCAN+rVV10": -4.1, "optB88-vdW": -4.18, "RPBE": -3.69, "range": "0.52 eV, 13% of their mean size (0.11 eV without RPBE)", "signs": "agree"}, "clean": {"rev-vdW-DF2": -4.28, "r²SCAN+rVV10": -4.22, "optB88-vdW": -4.25, "RPBE": -3.74}}, "rise_from_the_clean_face_eV": {"rev-vdW-DF2": 0.07, "r²SCAN+rVV10": 0.12, "optB88-vdW": 0.07, "RPBE": 0.05, "range": "0.07 eV, of values near zero (0.05 eV without RPBE)", "signs": "agree"}, "in_rev-vdW-DF2": {"bonded": "F to 1 Ru", "bonded_on_the_clean_face": "F to 3 Ru", "bonds_to_the_slab_Å": {"F1–Ru(s)": [1.93]}, "bader_charge_e": -0.59, "work_function_eV": {"the_layer_alone": 5.46, "with_it": 5.83}, "wavenumbers_cm-1": "110 110 497", "to_the_nearest_spectators_Å": ["F1–O(l) 3.21", "F1–O(l) 3.22", "F1–O(l) 3.23"], "structure_Å": "F1 0.00 0.00 1.88; Ru(s) 0.01 0.00 -0.05; O(l) -2.70 -1.57 1.11; O(l) 0.01 3.12 1.11; O(l) 2.72 -1.57 1.11"}, "run_times": ["a search for a fragment's layers with the learned potential PET-MAD (82 atoms): 707 s on 16 vCPUs (AMD EPYC).", "anneals by molecular dynamics, and relaxations with a learned potential, and not DFT (68 atoms): 100 s on one shared H100.", "relaxations with a learned potential, and not DFT, 2 runs (68 to 69 atoms): 1 s each on one shared H100.", "rev-vdW-DF2 relaxation of a slab in our DFT code, 9 runs (68 to 69 atoms): 27 to 114 s each on 16 vCPUs (AMD EPYC, Intel Xeon).", "rev-vdW-DF2 single point on a slab in our DFT code, with a search for lower electronic states, 3 runs (68 to 69 atoms): 15 to 559 s each on 16 vCPUs (AMD EPYC, Intel Xeon).", "a search for a fragment's poses with the learned potential PET-MAD (65 atoms): 40 s on 16 vCPUs (AMD EPYC).", "a search for a fragment's poses among spectators with the learned potential PET-MAD (69 atoms): 126 s on 16 vCPUs (Intel Xeon).", "r²SCAN+rVV10 single point on a slab in our DFT code, with a search for lower electronic states, 2 runs (68 to 69 atoms): 116 to 205 s each on 16 vCPUs (AMD EPYC, Intel Xeon).", "optB88-vdW single point on a slab in our DFT code, with a search for lower electronic states, 2 runs (68 to 69 atoms): 42 to 45 s each on 16 vCPUs (AMD EPYC).", "RPBE single point on a slab in our DFT code, with a search for lower electronic states, 2 runs (68 to 69 atoms): 25 to 36 s each on 16 vCPUs (AMD EPYC).", "rev-vdW-DF2 force constants of an adsorbate by finite differences in our DFT code (69 atoms): 94 s on 16 vCPUs (AMD EPYC)."]}